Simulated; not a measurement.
{"formula": "Li2AgAsO4", "space_group": "I-42m", "property": "refractive index and optical absorption", "method": {"name": "r²SCAN by independent particles, moved to HSE06's gap, without excitons, local fields, phonons or spin–orbit coupling", "program": "dft", "known_error": "In our tests on 54 crystals with direct gaps over 1.2 eV, it missed the refractive index measured below the gap by 3% on average, while Abbe numbers were about a quarter too high, and absorption near the edge was often only half the measured."}, "notes": ["The onsets share the error of HSE06's gap. In our tests on 80 compounds of Cu or Ag, HSE06 missed the measured gap by 0.35 eV on average, and was usually too narrow.", "The remaining notes are on the crystal's structure and ground state.", "r²SCAN puts Cu's and Ag's filled d levels too high, so such a compound's gap is typically 0.8 to 1.5 eV too narrow, and can close."], "caution": "Some of these results are doubtful; see the notes after them.", "values": {"refractive_index_at_long_wavelengths": 1.79, "electronic_permittivity": 3.2, "refractive_index_at_589_nm": 1.82, "refractive_index_at_589_nm_by_polarisation": {"across c": 1.82, "along c": 1.81}, "birefringence_at_long_wavelengths": 0.004, "birefringence_at_589_nm": 0.006, "abbe_number": 38, "onset_of_direct_absorption_at_1_per_μm_eV": 4.13, "onset_above_band_gap_eV": 0.97, "onset_of_direct_absorption_at_10_per_μm_eV": 5.83, "direct_absorption_at_589_nm_per_μm": 0, "efficiency_of_an_ideal_solar_cell_0.5_μm_thick_by_direct_absorption_percent": 0.0}, "structure": {"cell": {"a": 4.942, "c": 7.62}, "sites": [["Li", "4d", 0, 0.5, 0.25], ["Ag", "2a", 0, 0, 0], ["As", "2b", 0, 0, 0.5], ["O", "8i", 0.1956, 0.1956, 0.368]], "relaxed_in": "r²SCAN", "starting_structure": "a calculated one from the Alexandria database"}, "ground_state": {"method": "r²SCAN", "program": "dft", "energy_above_hull_meV_per_atom": 22, "magnetic_order": "none"}, "notes_on_the_results": {"notes": ["Every transition is moved up by 1.35 eV, which makes the least direct gap 4.10 eV, as in HSE06. The band gap in HSE06 is 3.16 eV, and without phonons nothing is absorbed between the two.", "The transition across r²SCAN's least direct gap, at Γ, is weak: its Kane energy 2|p|²/m is 0.38 eV, as a mean over polarisations (0.00 across c and 1.1 along c). The first transition at that point whose mean Kane energy is 1 eV or more lies 0.26 eV higher.", "Some polarisation reaches 1 per μm at 4.10 eV, and at 4.22 eV all of them do, a spread of 0.12 eV. By axis, it is first reached at 4.22 eV across c and 4.10 eV along c.", "Up to 11 eV, the mean ε₂, smoothed by 0.1 eV, has peaks of 1.9 at 7.1 eV, 3.0 at 8.8 eV and 3.6 at 9.6 eV.", "Sunlight (AM1.5G) offers 1.2 mA/cm² above the band gap of 3.16 eV, of which a film 500 nm thick on a mirror, with no reflection at its front, absorbs 0.0 by direct transitions. With only the radiative loss of a perfect absorber with that gap, a film's efficiency would be 0.0%. With so indirect a gap a real film also absorbs with a phonon's help, as silicon does, and could be far more efficient.", "Spin–orbit coupling, which is left out, narrows the band gap by 0.06 eV, and may move the onsets by as much."]}, "run_times": {"this_property": ["HSE06 single point with band energies (8 atoms, 5×5×5 k-mesh, bands at 3 k-points): 30 s on 16 vCPUs (Intel Xeon).", "r²SCAN single point with independent-particle optics (8 atoms, 200 k-points, 100-point k-mesh for the optics, 54 bands, k·p interpolation between the k-points): 41 s on 4 vCPUs (Intel Xeon).", "r²SCAN single point with independent-particle optics (8 atoms, 200 k-points, 1 k-point for the optics, 13 empty bands): 15 s on 4 vCPUs (Intel Xeon).", "Together these used 12 vCPU-minutes."]}}